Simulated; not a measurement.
{"property": "binding of a point defect to a dislocation", "host": "SiC", "host_structure": "4H", "dislocation": "basal 90° Shockley partial", "burgers_vector": "1/3⟨1-100⟩, 1.78 Å long", "line": "⟨11-20⟩", "glide_plane": "(0001)", "core": "C core", "form": "glide set, with the double-period reconstruction", "defect": "interstitial O", "series": ["Interstitials at the basal 90° Shockley partial (C core; double period) in 4H-SiC, by defect", "Interstitial O at the dislocations of 4H-SiC, by dislocation"], "definition": "The defect's energy in the perfect crystal less that at its best place found at the core, each over the same cell without it, so that a positive value means attraction. The defect is defined by the atoms added and removed, and may take any shape. The main value has the Fermi level at the middle of each method's own gap, and on each side the charge that HSE06 makes stable there, among those found. The cores' own bands keep their filling.", "cell": "A periodic cell of 896 atoms, 12.3 Å long along the line, has two straight dislocations of opposite sign, joined by a ribbon of single Shockley stacking fault. Each lies 19 Å from the nearest other, and the cell was strained to cancel its mean stress, except along the line. The two cores are chemically unlike. One dislocation takes the defect.", "method": "Plane-wave PAW DFT in our DFT code, at 0 K, with no vibrations or spin–orbit coupling. Every run has a cutoff of 330 eV (the middle of its fade, and below the program's default for many elements) and Gaussian smearing of 0.01 eV. r²SCAN relaxed the structures, at its own lattice. The values in HSE06 and a dielectric-dependent r²SCAN hybrid (15.1% exact exchange, which is 1/ε∞ in r²SCAN) are single points on those. Each supercell's energy follows our DFT code's search for lower electronic states, magnetic ones included. The reference is a perfect supercell of 896 atoms with the same length along the line. Forces are under 0.02 eV/Å, at the k-point (¼, ¼, ¼). Charged cells have Kumagai and Oba's correction, with r²SCAN's static permittivity (a mean of 10.0), and the two cells are aligned by the potential at the atoms farthest from the cores. A charge counts only where our own test finds its carriers bound to the defect, and not spread through the cell or along a core. A carrier that only a hybrid's own relaxation would trap is missed.", "search": "At the core the learned potential PET-MAD made 96 relaxations, from unlike hollows and other places and from random leaps. At each charge of the main search another learned potential relaxed 76 starts. In 256 more in all, the interstitial had changed places with a near atom. DFT relaxed 31 structures: the lowest of those, and at other charges its own lowest and some with a bond opened. The perfect crystal was searched likewise, with 17 in DFT.", "known_errors": "This kind of calculation missed its small check against measurements. In Si, r²SCAN binds neutral O 44% and neutral B 90% more strongly than measured, and neutral Au 53% more weakly, though measurements average over sites. A weaker check of sites, mostly against images of nitride alloys, passed with 9 of 10: in eight cases in GaN, AlN and diamond (four from one experiment) r²SCAN puts the solute on the observed side of the core, as its size alone would, and in GaN it picks the dislocation that gathers more Al, but not the one that gathers more Mg. Binding energies in other hosts, and the charge levels, are unchecked. In 15 repeats, a cell with 1.8 times the atoms changed r²SCAN's binding by 0.025 eV (3%) on average, and by up to 0.08 eV (20%) for a charged dopant in GaAs. In 5, a longer line changed it by 0.016 eV (1%) on average. In 29 random cases, two searches from different seeds, one twice as wide and neither with exchanges of atoms, gave main values within 0.05 eV in 25. For a vacancy and an interstitial in SiC they differed by 0.6 and 0.7 eV (19 and 66%). In 6 cases the energy at some charge differed by over 0.1 eV, so the other charges and the levels are less sure. On 67 bindings in 14 semiconductors, r²SCAN in VASP differed by 0.024 eV (2%) on average, and at most by 0.18 eV (43%), for Cu in InP. That leaves out five in which VASP ended in another spin state, and those in which it gave no value. In 58 tests of r²SCAN, PBEsol and RPBE on small cells, these settings gave forces within 0.5% of those at 600 eV with the default cores.", "doubts": ["Some of these results are doubtful; see the notes after them."], "charge": {"at_the_core": 1, "in_the_perfect_crystal": 0}, "binding_energy_eV": {"r²SCAN": 4.78, "HSE06": 4.76, "dielectric-dependent r²SCAN hybrid": 4.92}, "agreement": "All find attraction. They span 0.16 eV, or 3% of their mean size.", "by_charge": {"+2": {"r²SCAN at the core": "3 Si at 1.74–1.83 Å, 0.0 μB", "r²SCAN in the perfect crystal": "leaves holes in a band"}, "+1": {"r²SCAN at the core": "3 Si at 1.76–1.84 Å, 1.0 μB", "r²SCAN in the perfect crystal": "1 C + 2 Si at 1.39–1.77 Å, 1.0 μB", "binding_eV": {"r²SCAN": 5.98, "HSE06": 5.92}}, "0": {"r²SCAN at the core": "3 Si at 1.74–1.84 Å, 0.0 μB", "r²SCAN in the perfect crystal": "1 C + 1 Si at 1.41–1.59 Å, 0.0 μB", "binding_eV": {"r²SCAN": 4.32, "HSE06": 4.19}}, "−1": {"r²SCAN at the core": "3 Si at 1.75–1.83 Å, 1.0 μB, but not stable while the clean core is neutral, so the core itself may hold these carriers", "r²SCAN in the perfect crystal": "3 Si + 1 C at 1.72–2.09 Å, 1.0 μB, and metastable, as freeing carriers to a band gains 0.77 eV"}, "−2": {"r²SCAN at the core": "3 Si at 1.75–1.85 Å, 0.0 μB, but not stable while the clean core is neutral, so the core itself may hold these carriers", "r²SCAN in the perfect crystal": "4 Si at 1.77–1.79 Å, 0.0 μB"}}, "charge_levels": {"about": "Transitions between the charges that count, in eV above the perfect crystal's valence edge, so with no shallow, hydrogen-like ones. HSE06 has only the charges that r²SCAN makes stable, or nearly so, in or near its gap, at the core or in the crystal. The core's are given only within the window in which the clean core stays neutral, as judged by the clean array's bands and by opening a bond to trap two carriers.", "r²SCAN": {"crystal's_gap": 2.61, "in_the_perfect_crystal": {"+1/0": 0.11, "0/−2": 2.03}, "window": [0.48, 2.4], "at_the_core": {"+2/+1": 1.04, "+1/0": 1.77}, "binding_eV_with_the_Fermi_level_at_the_window's_ends": [6.17, 3.57]}, "HSE06": {"crystal's_gap": 3.14, "in_the_perfect_crystal": {"+1/0": 0.41, "0/−2": 2.5}, "window": [0.49, 2.91], "at_the_core": {"+2/+1": 1.46, "+1/0": 2.14}, "binding_eV_with_the_Fermi_level_at_the_window's_ends": [6.81, 3.37]}}, "by_place": {"about": "r²SCAN's binding at each unlike place that it relaxed, with the charge 0 there and in the perfect crystal.", "columns": ["x from the core's middle (Å)", "y", "the clean site's volume (% over the crystal's)", "nearest atoms", "binding (eV)"], "rows": [[0.0, -0.2, -0.8, "3 Si at 1.74–1.84 Å", 4.32], [0.0, -0.2, -1.1, "3 Si at 1.75–1.83 Å", 3.72], [0.0, -0.2, -0.8, "3 Si at 1.76–1.79 Å", 3.09], [-1.8, 0.3, -0.2, "1 C + 1 Si at 1.42–1.66 Å", 2.79], [0.1, -0.4, -1.2, "1 C + 2 Si at 1.66–1.73 Å", 2.73], [1.9, 0.5, 0.6, "1 C + 1 Si at 1.41–1.65 Å", 2.73], [0.0, -0.3, -0.8, "2 Si at 1.66–1.69 Å", 2.33], [-0.2, -0.5, -0.8, "1 C + 2 Si at 1.54–1.73 Å", 2.23]]}, "structures_in_r²SCAN": {"about": "Of the main states. Atoms are given in Å from the guest, with z along the line, and at the core y normal to (0001). The crystal's nearest neighbours are 1.89 Å apart. An interstitial's clean site is the six nearest atoms of the clean cell. A Löwdin charge depends on its basis, and suits only a comparison of the two places.", "clean_core": {"period_ang": 6.16, "in_6.16_ang_of_line": {"rings_of_3_4_5_or_7_atoms": {"5": 4, "7": 8}, "atoms_without_their_four_usual_neighbours": {"C bonded to 1 C and 3 Si": 4}}, "shortest_and_longest_bonds_ang": {"Si–C": [1.82, 2.0], "C–C": [1.68, 1.69]}, "least_and_greatest_bond_angle_deg": [92, 136]}, "at_the_core": {"ang_from_the_core's_middle": 0.2, "side": "level with its middle", "clean_site's_Voronoi_volume_percent_over_the_crystal's": -0.8, "electron's_potential_energy_at_the_clean_site_over_the_far_atoms'_eV": -0.38, "nearest_atoms": "3 Si at 1.76–1.84 Å", "host_atoms_that_moved_over_0.3_bonds": 2, "Lowdin_charge_e": -0.72, "moment_added_to_the_cell_muB": 1.0, "charge_correction_eV": 0.07, "atoms": ["O 0.00 0.00 0.00", "Si -0.44 0.82 -1.49", "Si -0.45 0.81 1.50", "Si 0.09 -1.84 0.02", "C 0.81 -0.01 -2.53", "C -2.23 0.23 -1.49", "C 0.67 0.02 2.63", "C -2.22 0.22 1.61", "C 2.22 0.01 -1.67", "C 2.17 0.03 1.81", "C -0.75 -2.39 -1.51", "C -0.75 -2.39 1.54", "Si 2.84 0.75 0.05", "C 1.81 -2.39 0.04", "C -0.07 2.67 1.50", "C -0.09 2.67 -1.50", "Si -3.07 0.89 0.06", "Si -2.45 -1.68 -1.50", "Si -2.45 -1.68 1.59"]}, "in_the_perfect_crystal": {"nearest_atoms": "1 C + 1 Si at 1.41–1.59 Å", "host_atoms_that_moved_over_0.3_bonds": 0, "Lowdin_charge_e": -0.57, "moment_added_to_the_cell_muB": 0.0, "relaxation_volume_from_the_cell's_pressure_ang3": 10.0, "atoms": ["O 0.00 0.00 0.00", "C 0.30 1.28 0.51", "Si 0.24 -1.52 0.42", "Si -0.63 1.56 -1.09", "C -0.66 -1.92 -1.15", "Si 2.11 1.55 0.48", "Si -0.64 1.55 2.07", "C 0.25 0.81 -2.59", "C -2.37 0.81 -1.08", "C -0.62 -1.81 2.02", "C 2.06 -1.81 0.47", "Si -2.37 -1.11 -1.09", "Si 0.25 -1.11 -2.60", "C -2.37 0.81 2.00", "C 2.92 0.81 -1.05", "Si -2.38 -1.10 1.99", "Si 2.92 -1.10 -1.06"]}}, "notes_on_the_results": {"doubts": ["Atoms over two bonds from the defect moved by up to 0.5 Å, so the core has shifted or been rebuilt, and the value holds for one defect in each 12 Å of line."]}, "run_times": ["r²SCAN relaxation of the host alone in the dipole's cell, with a search for lower electronic states, in our DFT code (896 atoms): 516 s on 32 vCPUs (AMD EPYC).", "a search of a defect's sites and shapes, with the learned potential PET-MAD, 2 runs (896 atoms): 447 to 498 s each on 16 vCPUs (AMD EPYC).", "r²SCAN relaxation of the defect in the dipole's cell, with a search for lower electronic states, in our DFT code, 31 runs (897 atoms): 32 to 91 s each on one H100.", "relaxations with a learned potential, and not DFT, 18 runs (897 atoms): 12 to 44 s each on one shared H100.", "r²SCAN relaxation of the host after the guest has left, in the dipole's cell, with a search for lower electronic states, in our DFT code, 10 runs (896 atoms): 38 to 170 s each on one H100.", "HSE06 single point of the defect in the dipole's cell, with a search for lower electronic states, in our DFT code, 4 runs (897 atoms): 65 to 73 s each on one H100.", "HSE06 single point of the host alone in the dipole's cell, with a search for lower electronic states, in our DFT code (896 atoms): 58 s on one H200.", "r²SCAN relaxation of carriers that the clean core traps, in the dipole's cell, with a search for lower electronic states, in our DFT code, 2 runs (896 atoms): 707 to 1,144 s each on 32 vCPUs (AMD EPYC).", "HSE06 single point of carriers that the clean core traps, in the dipole's cell, with a search for lower electronic states, in our DFT code (896 atoms): 91 s on one H200.", "dielectric-dependent r²SCAN hybrid single point of the defect in the dipole's cell, with a search for lower electronic states, in our DFT code (897 atoms): 83 s on one H100.", "dielectric-dependent r²SCAN hybrid single point of the host alone in the dipole's cell, with a search for lower electronic states, in our DFT code (896 atoms): 86 s on one H100.", "r²SCAN relaxation of the host alone in the perfect supercell, with a search for lower electronic states, in our DFT code (896 atoms): 455 s on 32 vCPUs (AMD EPYC).", "r²SCAN relaxation of the defect in the perfect supercell, with a search for lower electronic states, in our DFT code, 17 runs (897 atoms): 34 to 181 s each on one H100.", "HSE06 single point of the defect in the perfect supercell, with a search for lower electronic states, in our DFT code, 3 runs (897 atoms): 69 to 73 s each on one H100.", "HSE06 single point of the host alone in the perfect supercell, with a search for lower electronic states, in our DFT code (896 atoms): 61 s on one H200.", "dielectric-dependent r²SCAN hybrid single point of the defect in the perfect supercell, with a search for lower electronic states, in our DFT code (897 atoms): 88 s on one H100.", "dielectric-dependent r²SCAN hybrid single point of the host alone in the perfect supercell, with a search for lower electronic states, in our DFT code (896 atoms): 88 s on one H100."]}